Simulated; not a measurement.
{"formula": "Mg3Al2N4", "space_group": "C2/c", "property": "relaxed structure and formation energy", "method": {"name": "r²SCAN", "program": "dft", "known_error": "On compounds other than oxides and halides in our tests, it missed measured formation enthalpies by 0.06 eV per atom and volumes by 1.6% on average. Its competing phases and elements may have used any of our builds. Put on one zero, their energies agreed within 0.13 meV per atom in nine of ten, but about one magnetic run in fifty ended in another state."}, "notes": ["A learned potential took the relaxation's first steps, and DFT finished it. No distortion of lower symmetry was looked for, except any that an order of spins or orbitals brings, so the crystal may be unstable against one.", "The hull is built from a list of measured and predicted phases of these elements, in the same method. Most of those were relaxed by a learned potential and then loosely by DFT, which in a few left the potential's cell as it was.", "A label such as Mg1 counts that element's sites, in the structure's order.", "The formation energy is relative to hcp Mg, fcc Al and N₂ molecules.", "Our list of phases has no other structure of this formula, so none was compared.", "The relaxed crystal is itself among the listed phases, one from the Materials Project.", "The gap in r²SCAN is typically 20 to 30% too narrow, by our tests."], "values": {"formation_energy_eV_per_atom": -1.14, "energy_above_hull_meV_per_atom": 97, "cohesive_energy_eV_per_atom": 4.64, "band_gap_eV": 3.47, "gap_is_direct": true, "least_direct_gap_eV": 3.47, "density_g_per_cm3": 3.13, "volume_Å3_per_atom": 10.79, "magnetic_order": "none", "dimensions_of_bonding": 3, "is_polar": false, "nearest_neighbours_Å": {"Al–N": 1.86, "Mg–N": 2.14}, "neighbours": {"Mg1": "6 N (2 at 2.20, 2 at 2.22 and 2 at 2.31 Å) [MgN₆ octahedron, angles 84 to 103°]", "Mg2": "5 N at 2.14 to 2.45 Å", "Al": "4 N at 1.86 to 1.93 Å and 1 Al at 2.46 Å [AlN₄ tetrahedron, angles 100 to 118°]", "N1": "2 Al at 1.92 and 1.93 Å (80° apart) and 4 Mg (1 at 2.15, 1 at 2.21 and 2 at 2.31 Å)", "N2": "2 Al at 1.86 and 1.88 Å (121° apart) and 4 Mg at 2.14 to 2.45 Å"}, "shortest_distances_of_other_pairs_Å": {"Mg–Mg": 2.58, "Mg–Al": 2.59}, "lowest_mixture_of_other_formulas": [{"formula": "Mg3N2", "space_group": "Ia-3", "share_of_atoms": 0.556, "formation_energy_eV_per_atom": -0.922, "structure_is_from": "the Materials Project"}, {"formula": "AlN", "space_group": "P6_3mc", "share_of_atoms": 0.444, "formation_energy_eV_per_atom": -1.631, "structure_is_from": "the Materials Project"}], "energy_above_that_mixture_meV_per_atom": 97}, "measured": ["Measured on Mg3Al2N4 (hexagonal): density 3.05 g/cm³."], "structure": {"cell": {"a": 9.879, "b": 7.23, "c": 5.436, "beta": 90.19}, "sites": [["Mg", "4e", 0, 0.0986, 0.25], ["Mg", "8f", 0.1121, 0.3748, 0.0308], ["Al", "8f", 0.19, 0.1241, 0.6067], ["N", "8f", 0.1195, 0.3364, 0.4348], ["N", "8f", 0.1419, 0.0909, 0.9338]], "relaxed_in": "r²SCAN", "before_relaxation": {"source": "a calculated one from the Alexandria database", "space_group": "C2/c", "cell": {"a": 9.995, "b": 7.275, "c": 5.483, "beta": 90.29}, "sites": [["Mg", "4e", 0, 0.0981, 0.25], ["Mg", "8f", 0.1124, 0.3751, 0.0309], ["Al", "8f", 0.19, 0.124, 0.6065], ["N", "8f", 0.12, 0.3367, 0.4344], ["N", "8f", 0.1416, 0.0913, 0.9331]]}}, "notes_on_the_results": {"notes": ["Through its 6 N, Mg1 shares faces with 2 Mg, edges with 2 Mg and 4 Al, and corners with 8 Mg (Mg–N–Mg 124 to 144°) and 4 Al. Through its 5 N, Mg2 shares a face with 1 Mg, edges with 3 Mg and 2 Al, and corners with 6 Mg (Mg–N–Mg 97 to 144°) and 6 Al. Through its 4 N, Al shares edges with 4 Mg and 1 Al, and corners with 8 Mg and 2 Al (Al–N–Al 121°).", "No moments survive from a start with parallel spins.", "The band gap is direct, at Γ."]}, "run_times": {"relaxation_and_ground_state": ["The learned potential PET-MAD, first guess at the structure, which DFT may not use (18 atoms): 15 s on 4 vCPUs (Intel Xeon).", "r²SCAN single point (18 atoms, 50 k-points, spin-polarised): 4 s on 16 vCPUs (AMD EPYC).", "r²SCAN single point (18 atoms, 192 k-points): 9 s on 4 vCPUs (AMD EPYC 9R45).", "r²SCAN relaxation (18 atoms, 50 k-points, 5 steps): 6 s on 16 vCPUs (AMD EPYC).", "r²SCAN single point with band energies (18 atoms, 50 k-points, bands at 89 k-points): 7 s on 16 vCPUs (AMD EPYC).", "r²SCAN single point with band energies (18 atoms, 50 k-points, bands at 6 k-points): 7 s on 4 vCPUs (AMD EPYC).", "Together these used 6.6 vCPU-minutes."]}}